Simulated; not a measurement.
{"formula": "Co3Ir5", "space_group": "Cmmm", "property": "a calculation that gave no result", "of": {"calculation": "magnetocrystalline anisotropy", "settings": {"functional": "r2SCAN", "self-consistent": false}}, "method": {"name": "magnetocrystalline anisotropy, for the crystal as relaxed in r²SCAN", "program": "dft"}, "notes": ["The remaining notes are on the crystal's structure and ground state.", "r²SCAN puts the magnetic metals Cr, Fe and Co too low in energy beside many of their compounds, so one that has been made can seem unstable, most of all where that element is among its competing phases.", "r²SCAN can give a metal moments that are too large, or that the real one lacks, and can choose the wrong order."], "caution": "The crystal's structure or ground state is in some doubt; see the notes after the results.", "structure": {"cell": {"a": 7.336, "b": 7.609, "c": 3.774}, "sites": [["Co", "2a", 0, 0, 0], ["Co", "4j", 0, 0.256, 0.5], ["Ir", "2b", 0.5, 0, 0], ["Ir", "4e", 0.25, 0.25, 0], ["Ir", "4h", 0.2423, 0, 0.5]], "relaxed_in": "r²SCAN", "starting_structure": "a calculated one from the Alexandria database"}, "ground_state": {"method": "r²SCAN", "program": "dft", "energy_above_hull_meV_per_atom": 61, "magnetic_order": "antiferromagnetic"}, "notes_on_the_results": {"notes": ["The anisotropy is not settled, since spin–orbit coupling cants the spins or mixes the levels too strongly for second variation to hold. Second variation gives K = 8.60 MJ/m³, which isn't given as a value. Spin–orbit coupling is added to the collinear state by second variation. In r²SCAN the spin moments within atomic spheres are Co1 ±2.06, Co2 ±1.99, Ir1 ±0.07 μB. The finest k-mesh has 5,184 points, with 121 empty bands and a smearing of 0.1 eV.", "The remaining notes are on the crystal's structure and ground state.", "Another structure of this formula, one from Alexandria in space group C2/c, lies 18 meV per atom below the crystal.", "In its magnetic order, a distortion shifts atoms by up to 0.02 Å, which is averaged out in the structure that is given."]}, "run_times": {"this_calculation": ["r²SCAN single point with force-theorem magnetic anisotropy, 2 runs (16 atoms, 192 k-points, spin-polarised): 90 s and 6.1 min (1,536-point k-mesh for the non-self-consistent bands) on 16 vCPUs (AMD EPYC).", "r²SCAN single point with force-theorem magnetic anisotropy (16 atoms, 192 k-points, 5,184-point k-mesh for the non-self-consistent bands, spin-polarised): 10 min on 32 vCPUs (AMD EPYC).", "pymatgen, Ewald sums of magnetic dipoles: 1 s on 4 vCPUs (AMD EPYC).", "Together these used 7.5 vCPU-hours."]}}